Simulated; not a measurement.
{"formula": "HoNi5Si3", "space_group": "Pnma", "property": "plasma frequency and Fermi velocity", "method": {"name": "r²SCAN", "program": "Our DFT code and BoltzTraP2 26.3.1", "known_error": "In our tests on 28 metals, its plasma frequencies missed the measured ones by 13% in the median and were mostly too high, most of all in the magnets Fe and FeSn, at 1.7 and 2.6 times the measured."}, "notes": ["BoltzTraP2 interpolated the bands from 3930 irreducible k-points. The sums over the Fermi surface are at 300 K, without spin–orbit coupling. The plasma frequency is Drude's, unscreened. All electrons are taken to have one mean free path λ, which isn't calculated. Correlations that make electrons heavier are left out.", "The remaining notes are on the crystal's structure and ground state.", "Ho is calculated as trivalent, with its 4f electrons held in the core, so their moment and levels are left out. Its PAW file is pslibrary's, regenerated with an added f projector that was set by agreement with VASP."], "values": {"plasma_frequency_eV": 2.74, "rms_fermi_velocity_1e5_m_per_s": 2.94, "resistivity_times_mean_free_path_1e-16_ohm_m2": 20.6, "lowest_plasma_frequency_eV": 1.94, "highest_plasma_frequency_eV": 3.72, "resistivity_times_mean_free_path_along_best_axis_1e-16_ohm_m2": 11.7, "resistivity_times_mean_free_path_along_worst_axis_1e-16_ohm_m2": 37.5}, "structure": {"cell": {"a": 18.533, "b": 3.755, "c": 6.567}, "sites": [["Ho", "4c", 0.1439, 0.25, 0.1232], ["Ni", "4c", 0.0154, 0.25, 0.3848], ["Ni", "4c", 0.1152, 0.25, 0.6448], ["Ni", "4c", 0.2934, 0.25, 0.9314], ["Ni", "4c", 0.3006, 0.25, 0.3158], ["Ni", "4c", 0.4945, 0.25, 0.6342], ["Si", "4c", 0.2375, 0.25, 0.6226], ["Si", "4c", 0.414, 0.25, 0.92], ["Si", "4c", 0.426, 0.25, 0.3443]], "relaxed_in": "r²SCAN", "starting_structure": "a calculated one from the Materials Project"}, "ground_state": {"method": "r²SCAN", "program": "our DFT code", "energy_above_hull_meV_per_atom": 0, "magnetic_order_without_4f_moments": "none"}, "notes_on_the_results": {"notes": ["The plasma frequency is 3.72 eV along b, 2.20 along a and 1.94 along c, with a root mean square of 2.74. On their own k-mesh, these sums have 0.42 states per eV and atom at the Fermi level.", "The resistivity times λ is 11.7 × 10⁻¹⁶ Ω m² along b, 30.0 along a and 37.5 along c, with a harmonic mean of 20.6."]}, "run_times": {"this_property": ["Our DFT code, r²SCAN single point with band energies, 26 runs (36 atoms, 108 k-points): from 28 s (bands at 44 k-points) to 3.4 min (bands at 358 k-points) on 16 vCPUs, summing to 42 min.", "BoltzTraP2, band interpolation and Boltzmann transport, 5 runs (36 atoms, 20 bands): from 2 s (44 irreducible k-points) to 13 s (1,472 irreducible k-points) on 4 vCPUs (AMD EPYC), summing to 25 s.", "BoltzTraP2, band interpolation and Boltzmann transport (36 atoms, 20 bands, 3,930 irreducible k-points): 59 s on 32 vCPUs (Intel Xeon).", "Together these used 12 vCPU-hours."]}}